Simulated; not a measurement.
{"formula": "Ca5Cu2Cd", "space_group": "I4/mcm", "property": "plasma frequency and Fermi velocity", "method": {"name": "r²SCAN", "program": "The DFT code and BoltzTraP2 26.3.1", "known_error": "In our tests on 28 metals, its plasma frequencies missed the measured ones by 13% in the median and were mostly too high, most of all in the magnets Fe and FeSn, at 1.7 and 2.6 times the measured."}, "notes": ["BoltzTraP2 interpolated the bands from 851 irreducible k-points. The sums over the Fermi surface are at 300 K, without spin–orbit coupling. The plasma frequency is Drude's, unscreened. All electrons are taken to have one mean free path λ, which isn't calculated. Correlations that make electrons heavier are left out."], "structure": {"cell": {"a": 7.893, "c": 14.735}, "sites": [["Ca", "4c", 0, 0, 0], ["Ca", "16l", 0.1696, 0.6696, 0.1394], ["Cu", "8h", 0.3895, 0.8895, 0], ["Cd", "4a", 0, 0, 0.25]], "relaxed_in": "r²SCAN", "starting_structure": "a calculated one from the Materials Project"}, "values": {"plasma_frequency_eV": 3.17, "rms_fermi_velocity_1e5_m_per_s": 4.24, "resistivity_times_mean_free_path_1e-16_ohm_m2": 21.8, "lowest_plasma_frequency_eV": 2.88, "highest_plasma_frequency_eV": 3.31, "resistivity_times_mean_free_path_along_best_axis_1e-16_ohm_m2": 20.1, "resistivity_times_mean_free_path_along_worst_axis_1e-16_ohm_m2": 26.1}, "ground_state": {"method": "r²SCAN", "program": "dft", "energy_above_hull_meV_per_atom": 0, "magnetic_order": "none"}, "notes_on_the_results": {"notes": ["The plasma frequency is 3.31 eV in the ab plane and 2.88 along c, with a root mean square of 3.17. On their own k-mesh, these sums have 0.61 states per eV and atom at the Fermi level.", "The resistivity times λ is 20.1 × 10⁻¹⁶ Ω m² in the ab plane and 26.1 along c, with a harmonic mean of 21.8."]}, "run_times": {"this_property": ["r²SCAN single point with band energies, 9 runs (16 atoms, 5×5×5 k-mesh): from 13 s (bands at 27 k-points) to 82 s (bands at 851 k-points) on 16 vCPUs (AMD EPYC), summing to 5.6 min.", "BoltzTraP2, band interpolation and Boltzmann transport, 5 runs (16 atoms): from 2 s (10 bands, 27 irreducible k-points) to 7 s (11 bands, 851 irreducible k-points) on 4 vCPUs (Intel Xeon), summing to 19 s.", "Together these used 91 vCPU-minutes."]}}